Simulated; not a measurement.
{"formula": "NiSbF5", "space_group": "P-1", "property": "effective masses", "method": {"name": "r²SCAN+U without spin–orbit coupling or phonons, as the bare bands' conductivity masses, averaged over each edge's carriers at 300 K", "program": "The DFT code and BoltzTraP2 26.3.1"}, "notes": ["A carrier's mass is the harmonic mean over directions.", "The distance to the next band is the least at one k-point, among the states within 0.1 eV of the edge.", "Spin–orbit coupling on its heavy atoms can change the masses markedly.", "The moments are held in their order, which a real crystal may have lost at 300 K. Another order, even of nearly the same energy, can halve or double a heavy mass.", "Values are capped at 50 mₑ. A heavier mass is only rough, and the interpolation's noise can make it far too light.", "These masses can depend strongly on the U, and with the same U two codes differed by a quarter in one of our tests. Real carriers in such a crystal may hop as small polarons, which are left out.", "The remaining notes are on the crystal's structure and ground state.", "In our tests on five chlorides and bromides, the gap in r²SCAN with a U was up to 1.5 eV too narrow. We have tested no fluoride, whose gap may be several eV too narrow.", "r²SCAN+U can choose the wrong magnetic order, or give one to a crystal that really has none."], "caution": "Some of these results are doubtful; see the notes after them.", "structure": {"cell": {"a": 5.121, "b": 5.781, "c": 7.293, "alpha": 76.47, "beta": 74.85, "gamma": 72.16}, "sites": [["Ni", "1a", 0, 0, 0], ["Ni", "1f", 0.5, 0, 0.5], ["Sb", "2i", 0.1061, 0.5872, 0.7159], ["F", "2i", 0.15, 0.6465, 0.1202], ["F", "2i", 0.1772, 0.165, 0.1373], ["F", "2i", 0.1977, 0.3227, 0.439], ["F", "2i", 0.2995, 0.9373, 0.7698], ["F", "2i", 0.2646, 0.8059, 0.462]], "relaxed_in": "r²SCAN+U (U = 2.4 eV on Ni)", "starting_structure": "a calculated one from the Alexandria database"}, "values": {"electron_mass_mₑ": 3.9, "electron_masses_by_direction_mₑ": {"at 5° from [1−10]": 1.6, "at 15° from [111]": 6.0, "at 7° from [11−1]": "over 50"}, "electron_density_of_states_mass_mₑ": 5.3, "effective_density_of_conduction_states_at_300_K_per_cm3": 3.1e+20, "distance_to_the_next_conduction_band_of_its_spin_eV": 0.25, "hole_mass_mₑ": 4.3, "hole_masses_by_direction_mₑ": {"at 25° from [11−1]": 1.9, "at 10° from [1−1−1]": 7.1, "at 24° from [1−11]": 30}, "hole_density_of_states_mass_mₑ": 7.9, "effective_density_of_valence_states_at_300_K_per_cm3": 5.6e+20, "distance_to_the_next_valence_band_of_its_spin_eV": 0.04}, "ground_state": {"method": "r²SCAN+U", "program": "dft", "energy_above_hull_meV_per_atom": 85, "magnetic_order": "antiferromagnetic"}, "notes_on_the_results": {"notes": ["Electrons: 1.65 mₑ at 5° from [1−10], 6.04 at 15° from [111] and 230 at 7° from [11−1], with a harmonic mean of 3.86. Their density-of-states mass, with all bands and valleys, is 5.35 mₑ. At the edge's own wavevector, the next band of its spin lies 0.33 eV higher. Among the states within 0.1 eV of the edge, that vertical distance falls to about 0.25 eV.", "The magnetic cell is twice as large as the crystal's primitive cell. That folds the bands, so the next band can be the same one, brought from another wavevector."], "on_the_method": {"known_error": "We have no test on magnets or on bands as narrow as its electrons' and holes', whose masses depend strongly on the functional and the U, and whose real carriers often hop as small polarons."}}, "run_times": {"this_property": ["r²SCAN+U single point with band energies, 6 runs (28 atoms, 120 k-points, spin-polarised): from 35 s (bands at 1 k-point) to 2.2 min (bands at 320 k-points) on 16 vCPUs (AMD EPYC), summing to 9.5 min.", "BoltzTraP2, band interpolation and Boltzmann transport (28 atoms, 18 bands, 608 irreducible k-points): 13 s on 4 vCPUs (AMD EPYC).", "Together these used 2.6 vCPU-hours."]}}